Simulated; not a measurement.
{"reaction": "BiH → Bi + H", "what": "Loss of H from bismuth monohydride as a radical, in the gas", "about": "Each species is calculated as one uncharged molecule in vacuum, in its lowest form found, whatever its form in a real solid, liquid or vapour. Molecules are chosen to fill series, and some have never been made.", "series": ["Loss of H from MH as a radical, in the gas", "Loss of X from BiX as a radical, in the gas", "Loss of H from BiHₙ as a radical, in the gas"], "method": {"program": "The DFT code, in Gaussian basis sets, with all electrons and scalar relativity (X2C).", "structures": "Shapes, conformers and spins were searched with the learned potential OrbMol-v2. The lowest few of each spin were then relaxed in PBE0-D3(BJ), which also gave the harmonic vibrations. That used x2c-TZVPPall on C and H, and the energies' basis on other atoms.", "energies": "Single points on those structures, each with a search for lower electronic states, in x2c-TZVPPall (quadruple zeta from K on) with added diffuse functions, and with no counterpoise correction. Open shells are unrestricted, and so is a singlet where that lowers it. Each species has the spin that is lowest in ωB97M-V, which is the main method. ωB97M(2) is a double hybrid.", "CCSD(T)": "On restricted Hartree–Fock orbitals, in x2c-TZVPPall, plus MP2's change on going to x2c-QZVPPall with added diffuse functions. Hf to Hg instead have cc-pwCVTZ-PP and cc-pwCVQZ-PP, with core potentials. The valence is correlated, with any shells just under it, and the rest is frozen. It isn't extrapolated to a complete basis.", "thermal_terms": "An ideal gas at 1 bar, of rigid rotors with PBE0-D3(BJ)'s unscaled harmonic vibrations. The entropy of modes under about 100 cm⁻¹ is damped by Grimme's formula. Only one conformer counts, so entropies and free energies of floppy molecules are rough. All the methods share these terms, and the spin–orbit shift.", "charges_and_bond_orders": "Intrinsic charges and spin populations come from the DFT code's own form of intrinsic atomic orbitals, and bond orders are Wiberg–Mayer indices in similar orbitals.", "spin_orbit_coupling": "Its shift is that of self-consistent two-component PBE0, in a triple-zeta basis with spin–orbit core potentials on heavy atoms. A light degenerate radical has its first-order lowering instead, and a free F, Cl or Br atom has its hydride's shift plus that lowering (an atom's from the DFT code's built-in PBE atom)."}, "check_against_measurements": "This reaction counts as unchecked, as the check had too few cases like it. On 36 measured main-group bond enthalpies (nearly all to H, halogens or alkyls, and none of them to Ga or In), ωB97M-V is off by a mean of 10 kJ/mol (3.1%), and passes the marks that were set beforehand.", "check_of_the_search": "Of 139 random reactions that were searched again, with 2.5 times the effort and other random starts, 0 of 263 species and 2 of 32 saddles came out over 4 kJ/mol lower. The largest fall in a barrier was 41 kJ/mol (13%). The reaction enthalpies moved by a mean of 0.1 kJ/mol (0.04%). That leaves out 1 whose repeat hadn't ended.", "doubts": ["BiH has a degenerate ground state, whose spin–orbit lowering (about 30 kJ/mol to first order) is treated only roughly, and may be missed in part or wholly. Every method shares that error."], "products_less_reactants": {"enthalpy_at_298_K_kJ_per_mol": {"ωB97M-V": 212.1, "PBE0-D3(BJ)": 206.9, "r²SCAN-D4": 210.9, "ωB97M(2)": 208.3, "CCSD(T)": 206.6}, "agreement": "The 5 values agree on its sign. They span 6 kJ/mol, or 3% of ωB97M-V's.", "its_parts_kJ_per_mol": {"ωB97M-V electronic energy": 237.0, "spin–orbit shift": -17.7, "PBE0-D3(BJ) zero-point energy": -10.8, "heating to 298 K": 3.7}, "PBE0-D3(BJ)_entropy_at_298_K_J_per_mol_K": 87, "ωB97M-V_Gibbs_energy_at_1_bar_kJ_per_mol": {"298 K": 186, "500 K": 168, "700 K": 149}, "D3(BJ)_dispersion's_part_of_PBE0's_value_kJ_per_mol": 1.2}, "the_broken_bond_in_PBE0-D3(BJ)": {"ligand": "H", "distances_Å": {"Bi–H": 1.792}, "bond_order": 0.99, "relaxed_force_constant_N_per_m": 194, "ligand's_intrinsic_charge_e": -0.09, "ligand's_Bader_charge_e": -0.29, "electronic_energy_to_part_the_unrelaxed_fragments_kJ_per_mol": 231, "their_relaxation_afterwards_kJ_per_mol": {"the rest": 0, "the ligand": 0}}, "ceilings_on_the_rate": {"method": "A rough ceiling, as no path was searched: the equilibrium constant, times the rate at which the two products would rejoin if every collision of hard spheres 5 Å across did so, and at most kT/h. A barrier to rejoining, a change of spin or the need to line up makes the real rate lower, perhaps by powers of ten. It's the forward rate alone, in the high-pressure limit, so a small molecule at a reactor's pressure can be far slower, and a surface far faster. The rates aren't checked against measurements, and an error of 10 kJ/mol changes one 8-fold at 300 °C. The methods share their entropies, whose error can be tenfold too, and isn't in the spread.", "200 °C": {"log10_of_the_rate_per_s": {"ωB97M-V": -8.2, "PBE0-D3(BJ)": -7.6, "r²SCAN-D4": -8.1, "ωB97M(2)": -7.8, "CCSD(T)": -7.6}, "spread_across_methods_in_powers_of_ten": 0.6, "in_ωB97M-V": {"set_by": "the products' parting", "ΔH_kJ_per_mol": 214, "log10_of_the_prefactor_of_exp(−ΔH/RT)_per_s": 15.4}}, "300 °C": {"log10_of_the_rate_per_s": {"ωB97M-V": -4.1, "PBE0-D3(BJ)": -3.6, "r²SCAN-D4": -4.0, "ωB97M(2)": -3.8, "CCSD(T)": -3.6}, "spread_across_methods_in_powers_of_ten": 0.5, "in_ωB97M-V": {"set_by": "the products' parting", "ΔH_kJ_per_mol": 215, "log10_of_the_prefactor_of_exp(−ΔH/RT)_per_s": 15.5}}, "400 °C": {"log10_of_the_rate_per_s": {"ωB97M-V": -1.2, "PBE0-D3(BJ)": -0.8, "r²SCAN-D4": -1.1, "ωB97M(2)": -0.9, "CCSD(T)": -0.8}, "spread_across_methods_in_powers_of_ten": 0.4, "in_ωB97M-V": {"set_by": "the products' parting", "ΔH_kJ_per_mol": 216, "log10_of_the_prefactor_of_exp(−ΔH/RT)_per_s": 15.5}}}, "species": [{"species": "BiH", "name": "bismuth monohydride", "formula": "HBi", "spin": "triplet", "⟨S²⟩_in_ωB97M-V": 2.005, "spins_tried": ["singlet", "triplet"], "starts_relaxed": {"by the learned potential": 18, "by DFT, until clearly higher": 2}, "in_PBE0-D3(BJ)": {"bonds_to_the_centre": [{"ligand": "H", "count": 1, "distances_Å": {"Bi–H": 1.792}, "bond_order": 0.99, "relaxed_force_constant_N_per_m": 194, "ligand's_intrinsic_charge_e": -0.09}], "centre's_charge_e": {"intrinsic": 0.09, "Bader": 0.29}, "centre's_intrinsic_spin_population": 2.06, "dipole_moment_D": 0.66, "highest_filled_level_eV": -6.15, "orbital_gap_eV": 3.42, "zero_point_energy_kJ_per_mol": 10.8, "entropy_at_298_K_J_per_mol_K": 214, "strongest_harmonic_infrared_bands_[cm⁻¹,km/mol]": [[1811, 232]], "atoms_Å": "Bi 0.000 0.000 0.000; H -0.210 0.771 1.604"}}, {"species": "Bi", "name": "bismuth atom", "formula": "Bi", "spin": "quartet", "⟨S²⟩_in_ωB97M-V": 3.753, "spins_tried": ["doublet", "quartet"], "electronic_energies_of_other_low_spins_over_this_one_kJ_per_mol": {"broken-symmetry doublet (a mixture of spins, with ⟨S²⟩ = 1.76 in ωB97M-V)": {"ωB97M-V": 48.9, "PBE0-D3(BJ)": 59.1, "r²SCAN-D4": 55.4, "ωB97M(2)": 59.0}}, "in_PBE0-D3(BJ)": {"centre's_intrinsic_spin_population": 3.0, "dipole_moment_D": 0.0, "highest_filled_level_eV": -6.21, "orbital_gap_eV": 3.74, "zero_point_energy_kJ_per_mol": 0.0, "entropy_at_298_K_J_per_mol_K": 187, "atoms_Å": "Bi 0.000 0.000 0.000"}}, {"species": "H", "name": "hydrogen atom", "formula": "H", "smiles": "[H]", "spin": "doublet", "⟨S²⟩_in_ωB97M-V": 0.75}], "run_times": ["search over shapes, conformers and spins, with the learned potential OrbMol-v2 (2 atoms): 14 s on 4 vCPUs (AMD EPYC).", "PBE0-D3(BJ) relaxations and vibrations, in the DFT code, 3 runs (1 to 2 atoms): 4 to 52 s each on 4 vCPUs (AMD EPYC, Intel Xeon).", "single points in four functionals, with PBE0's charges and bond orders, in the DFT code, 4 runs (1 to 2 atoms): 7 to 29 s each on 4 vCPUs (AMD EPYC, Intel Xeon).", "PBE0 single points without and with spin–orbit coupling, in the DFT code, 3 runs (1 to 2 atoms): 3 to 6 s each on 4 vCPUs (AMD EPYC).", "CCSD(T) in a triple-zeta basis, and MP2 in a quadruple-zeta one, in the DFT code, 3 runs (1 to 2 atoms): 2 to 10 s each on 4 vCPUs (AMD EPYC).", "PBE0-D3(BJ) single points of the two unrelaxed fragments, in the DFT code (1 atoms): 7 s on 4 vCPUs (AMD EPYC)."]}